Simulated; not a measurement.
{"series": "Guests at the coincidence interface of Mo(110) with Si-terminated 3C-SiC(111)", "what_changes": "the guest", "about": "These values are gathered from the members' own records, and the series may have further members that aren't given here. A pair of members is compared in the methods that have both. The methods disagree on it if two put it in opposite orders, each by more than any stated margin, and it's otherwise too close to tell if one is within that margin. Signs are counted likewise. A percentage is null where the mean size is within the margin. Agreement between methods doesn't show that they're right.", "quantities": [{"quantity": "segregation energy, in eV: the guest's lowest form at the interface less its lowest in the bulk, so negative where it's bound", "methods_and_checks": [{"for": ["H", "B", "C", "O", "F", "Mg", "Al", "Si", "P", "S", "Cl", "Ti", "Ni", "Cu", "Zn", "Ge", "Zr", "Nb", "Ru", "Ag", "In", "Sn", "Ta", "W", "Re"], "about": "r²SCAN relaxations, from a learned potential's search, with the other methods as single points on those structures, scaled to their own lattices. They're at 0 K, with one guest in a small periodic cell. In our tests on 6 cases at interfaces, twice the area moved the lowest segregation energy by 0.04 eV on average (8% of the mean size, and at most 0.11 eV), and the change in the work of separation by 0.07 eV on average (8% of the mean size, and at most 0.18 eV). Harder searches on other potentials found a form over 0.05 eV lower, in the bulk or at the interface, in none of 20 random cases, and on the faces in 4 of 20. None of those tests had a compound wire or SiO2. Too few measurements could be compared to pass or fail our segregation energies at interfaces. Against the only one, a loosely measured enthalpy at Al's interface with Al₂O₃, r²SCAN bound the guest too weakly, by 57% of the measured size."}, {"for": ["Cr", "Mn", "Co"], "about": "r²SCAN relaxations, from a learned potential's search, with the other methods as single points on those structures, scaled to their own lattices. They're at 0 K, with one guest in a small periodic cell. In our tests on 6 cases at interfaces, twice the area moved the lowest segregation energy by 0.04 eV on average (8% of the mean size, and at most 0.11 eV), and the change in the work of separation by 0.07 eV on average (8% of the mean size, and at most 0.18 eV). Harder searches on other potentials found a form over 0.05 eV lower, in the bulk or at the interface, in none of 20 random cases, and on the faces in 4 of 20. None of those tests had a compound wire or SiO2. Too few measurements could be compared to pass or fail our segregation energies at interfaces. Against the only one, a loosely measured enthalpy at Al's interface with Al₂O₃, r²SCAN bound the guest too weakly, by 57% of the measured size."}], "members": [{"member": "H", "r²SCAN": -0.75, "PBEsol": -0.79, "RPBE": -0.71}, {"member": "B", "r²SCAN": -2.12, "PBEsol": -2.11, "RPBE": -1.89}, {"member": "C", "r²SCAN": -1.55, "PBEsol": -1.55, "RPBE": -1.4}, {"member": "O", "r²SCAN": -2.41, "PBEsol": -2.09, "RPBE": -2.17}, {"member": "F", "r²SCAN": -2.75, "PBEsol": -2.37, "RPBE": -2.45}, {"member": "Mg", "r²SCAN": -0.69, "PBEsol": -0.58, "RPBE": -0.6}, {"member": "Al", "r²SCAN": 0.09, "PBEsol": 0.11, "RPBE": 0.1}, {"member": "Si", "r²SCAN": -0.46, "PBEsol": -0.44, "RPBE": -0.45}, {"member": "P", "r²SCAN": -1.27, "PBEsol": -1.19, "RPBE": -1.19}, {"member": "S", "r²SCAN": -2.02, "PBEsol": -1.62, "RPBE": -1.78}, {"member": "Cl", "r²SCAN": -2.62, "PBEsol": -2.12, "RPBE": -2.25}, {"member": "Ti", "PBEsol": -0.12, "RPBE": -0.15}, {"member": "Cr", "r²SCAN": -0.32}, {"member": "Mn", "r²SCAN": -0.39}, {"member": "Co", "r²SCAN": -0.39, "PBEsol": -0.72, "RPBE": -0.54}, {"member": "Ni", "r²SCAN": -0.79, "PBEsol": -0.71, "RPBE": -0.68}, {"member": "Cu", "r²SCAN": -0.48, "PBEsol": -0.4, "RPBE": -0.45}, {"member": "Zn", "r²SCAN": -0.11, "PBEsol": -0.09, "RPBE": -0.06}, {"member": "Ge", "r²SCAN": -0.46, "PBEsol": -0.42, "RPBE": -0.41}, {"member": "Zr", "r²SCAN": -0.99, "PBEsol": -0.84, "RPBE": -0.84}, {"member": "Nb", "r²SCAN": -0.3}, {"member": "Ru", "r²SCAN": -0.71, "PBEsol": -0.67, "RPBE": -0.68}, {"member": "Ag", "r²SCAN": -0.87, "PBEsol": -0.73, "RPBE": -0.81}, {"member": "In", "r²SCAN": -0.13, "PBEsol": -0.1, "RPBE": -0.11}, {"member": "Sn", "r²SCAN": -0.17, "PBEsol": -0.15, "RPBE": -0.16}, {"member": "Ta", "r²SCAN": -0.1, "PBEsol": -0.07, "RPBE": -0.08}, {"member": "W", "r²SCAN": 0.0, "PBEsol": 0.0, "RPBE": 0.0}, {"member": "Re", "r²SCAN": -0.2, "PBEsol": -0.21, "RPBE": -0.2}]}, {"quantity": "change in the ideal work of separation, in eV for each guest, when the interface is parted into two free faces, with the guest on the face of the wire", "methods_and_checks": [{"for": ["H", "B", "C", "O", "F", "Mg", "Al", "Si", "P", "S", "Cl", "Ti", "Ni", "Cu", "Zn", "Ge", "Zr", "Ru", "Ag", "In", "Sn", "Ta", "W", "Re"], "about": "r²SCAN relaxations, from a learned potential's search, with the other methods as single points on those structures, scaled to their own lattices. They're at 0 K, with one guest in a small periodic cell. In our tests on 6 cases at interfaces, twice the area moved the lowest segregation energy by 0.04 eV on average (8% of the mean size, and at most 0.11 eV), and the change in the work of separation by 0.07 eV on average (8% of the mean size, and at most 0.18 eV). Harder searches on other potentials found a form over 0.05 eV lower, in the bulk or at the interface, in none of 20 random cases, and on the faces in 4 of 20. None of those tests had a compound wire or SiO2. This sort missed its lab check, of the sign of a guest's effect on adhesion. With the guest in the lowest form that counted on either face, r²SCAN (in some cases r²SCAN+rVV10) had the right sign in 12 of 13 cases where it lowers a measured adhesion, and in 6 of 11 where it raises one (3 of 11 before we found values on oxides' faces unsound, and stopped counting them). With the guest kept on the wire's face those were 9 of 13 and 9 of 11. Most of the measurements are loose, and a bare face can be far more reactive than a real one."}, {"for": ["Cr", "Mn", "Co"], "about": "r²SCAN relaxations, from a learned potential's search, with the other methods as single points on those structures, scaled to their own lattices. They're at 0 K, with one guest in a small periodic cell. In our tests on 6 cases at interfaces, twice the area moved the lowest segregation energy by 0.04 eV on average (8% of the mean size, and at most 0.11 eV), and the change in the work of separation by 0.07 eV on average (8% of the mean size, and at most 0.18 eV). Harder searches on other potentials found a form over 0.05 eV lower, in the bulk or at the interface, in none of 20 random cases, and on the faces in 4 of 20. None of those tests had a compound wire or SiO2. This sort missed its lab check, of the sign of a guest's effect on adhesion. With the guest in the lowest form that counted on either face, r²SCAN (in some cases r²SCAN+rVV10) had the right sign in 12 of 13 cases where it lowers a measured adhesion, and in 6 of 11 where it raises one (3 of 11 before we found values on oxides' faces unsound, and stopped counting them). With the guest kept on the wire's face those were 9 of 13 and 9 of 11. Most of the measurements are loose, and a bare face can be far more reactive than a real one."}], "members": [{"member": "H", "note": "In r²SCAN, PBEsol and RPBE, on the faces, the cell without the guest is magnetic, and the guest can change its moments. ", "r²SCAN": -0.75, "PBEsol": -0.6, "RPBE": -0.72}, {"member": "B", "note": "In r²SCAN, PBEsol and RPBE, on the faces, the cell without the guest is magnetic, and the guest can change its moments. ", "r²SCAN": -0.57, "PBEsol": -0.58, "RPBE": -0.49}, {"member": "C", "note": "In r²SCAN, PBEsol and RPBE, on the faces, the cell without the guest is magnetic, and the guest can change its moments. ", "r²SCAN": -0.24, "PBEsol": -0.24, "RPBE": -0.21}, {"member": "O", "note": "In r²SCAN, PBEsol and RPBE, on the faces, the cell without the guest is magnetic, and the guest can change its moments. ", "r²SCAN": -1.87, "PBEsol": -2.16, "RPBE": -2.08}, {"member": "F", "note": "In r²SCAN, PBEsol and RPBE, on the faces, the cell without the guest is magnetic, and the guest can change its moments. ", "r²SCAN": -3.24, "PBEsol": -3.55, "RPBE": -3.4}, {"member": "Mg", "note": "In r²SCAN, PBEsol and RPBE, on the faces, the cell without the guest is magnetic, and the guest can change its moments. ", "r²SCAN": -0.87, "PBEsol": -1.05, "RPBE": -0.86}, {"member": "Al", "note": "In r²SCAN, PBEsol and RPBE, on the faces, the cell without the guest is magnetic, and the guest can change its moments. ", "r²SCAN": -1.07, "PBEsol": -1.06, "RPBE": -1.0}, {"member": "Si", "note": "In r²SCAN, PBEsol and RPBE, on the faces, the cell without the guest is magnetic, and the guest can change its moments. ", "r²SCAN": -1.09, "PBEsol": -0.98, "RPBE": -1.0}, {"member": "P", "note": "In r²SCAN, PBEsol and RPBE, on the faces, the cell without the guest is magnetic, and the guest can change its moments. ", "r²SCAN": -1.35, "PBEsol": -1.17, "RPBE": -1.24}, {"member": "S", "note": "In r²SCAN, PBEsol and RPBE, on the faces, the cell without the guest is magnetic, and the guest can change its moments. ", "r²SCAN": -2.69, "PBEsol": -2.49, "RPBE": -2.62}, {"member": "Cl", "note": "In r²SCAN, PBEsol and RPBE, on the faces, the cell without the guest is magnetic, and the guest can change its moments. ", "r²SCAN": -3.91, "PBEsol": -3.79, "RPBE": -3.89}, {"member": "Ti", "note": "In r²SCAN, PBEsol and RPBE, on the faces, the cell without the guest is magnetic, and the guest can change its moments. ", "r²SCAN": 0.06, "PBEsol": -0.03, "RPBE": 0.03}, {"member": "Cr", "r²SCAN": -0.17}, {"member": "Mn", "r²SCAN": -0.4}, {"member": "Co", "r²SCAN": -0.37, "RPBE": -0.33}, {"member": "Ni", "note": "In r²SCAN, PBEsol and RPBE, on the faces, the cell without the guest is magnetic, and the guest can change its moments. ", "r²SCAN": -0.46, "PBEsol": -0.45, "RPBE": -0.5}, {"member": "Cu", "note": "In r²SCAN, PBEsol and RPBE, on the faces, the cell without the guest is magnetic, and the guest can change its moments. ", "r²SCAN": -0.76, "PBEsol": -0.77, "RPBE": -0.76}, {"member": "Zn", "note": "In r²SCAN, PBEsol and RPBE, on the faces, the cell without the guest is magnetic, and the guest can change its moments. ", "r²SCAN": -1.22, "PBEsol": -1.18, "RPBE": -1.24}, {"member": "Ge", "note": "In r²SCAN, PBEsol and RPBE, on the faces, the cell without the guest is magnetic, and the guest can change its moments. ", "r²SCAN": -1.6, "PBEsol": -1.49, "RPBE": -1.52}, {"member": "Zr", "note": "In r²SCAN, PBEsol and RPBE, on the faces, the cell without the guest is magnetic, and the guest can change its moments. ", "r²SCAN": -0.08, "PBEsol": -0.24, "RPBE": -0.09}, {"member": "Ru", "note": "In r²SCAN, PBEsol and RPBE, on the faces, the cell without the guest is magnetic, and the guest can change its moments. ", "r²SCAN": -0.21, "PBEsol": -0.16, "RPBE": -0.21}, {"member": "Ag", "note": "In r²SCAN, PBEsol and RPBE, on the faces, the cell without the guest is magnetic, and the guest can change its moments. ", "r²SCAN": -1.09, "PBEsol": -1.16, "RPBE": -1.18}, {"member": "In", "note": "In r²SCAN, PBEsol and RPBE, on the faces, the cell without the guest is magnetic, and the guest can change its moments. ", "r²SCAN": -2.24, "PBEsol": -2.27, "RPBE": -2.23}, {"member": "Sn", "note": "In r²SCAN, PBEsol and RPBE, on the faces, the cell without the guest is magnetic, and the guest can change its moments. ", "r²SCAN": -2.46, "PBEsol": -2.46, "RPBE": -2.38}, {"member": "Ta", "note": "In r²SCAN, PBEsol and RPBE, on the faces, the cell without the guest is magnetic, and the guest can change its moments. ", "r²SCAN": 0.12, "PBEsol": 0.1, "RPBE": 0.1}, {"member": "W", "note": "In r²SCAN, PBEsol and RPBE, on the faces, the cell without the guest is magnetic, and the guest can change its moments. ", "r²SCAN": -0.01, "PBEsol": -0.01, "RPBE": -0.01}, {"member": "Re", "note": "In r²SCAN, PBEsol and RPBE, on the faces, the cell without the guest is magnetic, and the guest can change its moments. ", "PBEsol": 0.08, "RPBE": 0.06}]}, {"quantity": "change in the ideal work of separation, in eV for each guest, when the interface is parted into two free faces, with the guest on the face of the other material", "methods_and_checks": [{"for": ["H", "B", "C", "O", "F", "Mg", "Al", "Si", "P", "S", "Cl", "Ti", "Ni", "Cu", "Zn", "Ge", "Zr", "Ru", "Ag", "In", "Sn", "Ta", "W", "Re"], "about": "r²SCAN relaxations, from a learned potential's search, with the other methods as single points on those structures, scaled to their own lattices. They're at 0 K, with one guest in a small periodic cell. In our tests on 6 cases at interfaces, twice the area moved the lowest segregation energy by 0.04 eV on average (8% of the mean size, and at most 0.11 eV), and the change in the work of separation by 0.07 eV on average (8% of the mean size, and at most 0.18 eV). Harder searches on other potentials found a form over 0.05 eV lower, in the bulk or at the interface, in none of 20 random cases, and on the faces in 4 of 20. None of those tests had a compound wire or SiO2. This sort missed its lab check, of the sign of a guest's effect on adhesion. With the guest in the lowest form that counted on either face, r²SCAN (in some cases r²SCAN+rVV10) had the right sign in 12 of 13 cases where it lowers a measured adhesion, and in 6 of 11 where it raises one (3 of 11 before we found values on oxides' faces unsound, and stopped counting them). With the guest kept on the wire's face those were 9 of 13 and 9 of 11. Most of the measurements are loose, and a bare face can be far more reactive than a real one."}, {"for": ["Cr", "Mn", "Co"], "about": "r²SCAN relaxations, from a learned potential's search, with the other methods as single points on those structures, scaled to their own lattices. They're at 0 K, with one guest in a small periodic cell. In our tests on 6 cases at interfaces, twice the area moved the lowest segregation energy by 0.04 eV on average (8% of the mean size, and at most 0.11 eV), and the change in the work of separation by 0.07 eV on average (8% of the mean size, and at most 0.18 eV). Harder searches on other potentials found a form over 0.05 eV lower, in the bulk or at the interface, in none of 20 random cases, and on the faces in 4 of 20. None of those tests had a compound wire or SiO2. This sort missed its lab check, of the sign of a guest's effect on adhesion. With the guest in the lowest form that counted on either face, r²SCAN (in some cases r²SCAN+rVV10) had the right sign in 12 of 13 cases where it lowers a measured adhesion, and in 6 of 11 where it raises one (3 of 11 before we found values on oxides' faces unsound, and stopped counting them). With the guest kept on the wire's face those were 9 of 13 and 9 of 11. Most of the measurements are loose, and a bare face can be far more reactive than a real one."}], "members": [{"member": "H", "note": "In r²SCAN, PBEsol and RPBE, on the faces, the cell without the guest is magnetic, and the guest can change its moments. ", "r²SCAN": -1.39, "PBEsol": -1.24, "RPBE": -1.43}, {"member": "B", "note": "In r²SCAN, PBEsol and RPBE, on the faces, the cell without the guest is magnetic, and the guest can change its moments. ", "r²SCAN": -0.22, "PBEsol": -0.46, "RPBE": -0.41}, {"member": "C", "note": "In r²SCAN, PBEsol and RPBE, on the faces, the cell without the guest is magnetic, and the guest can change its moments. ", "r²SCAN": 0.86, "PBEsol": 0.49, "RPBE": 0.58}, {"member": "O", "note": "In r²SCAN, PBEsol and RPBE, on the faces, the cell without the guest is magnetic, and the guest can change its moments. ", "r²SCAN": -1.23, "PBEsol": -1.81, "RPBE": -1.68}, {"member": "F", "note": "In r²SCAN, PBEsol and RPBE, on the faces, the cell without the guest is magnetic, and the guest can change its moments. ", "r²SCAN": -4.0, "PBEsol": -4.35, "RPBE": -4.22}, {"member": "Mg", "note": "In r²SCAN, PBEsol and RPBE, on the faces, the cell without the guest is magnetic, and the guest can change its moments. ", "r²SCAN": -1.04, "PBEsol": -1.68, "RPBE": -1.39}, {"member": "Al", "note": "In r²SCAN, PBEsol and RPBE, on the faces, the cell without the guest is magnetic, and the guest can change its moments. ", "r²SCAN": -0.72, "PBEsol": -1.07, "RPBE": -0.94}, {"member": "Si", "note": "In r²SCAN, PBEsol and RPBE, on the faces, the cell without the guest is magnetic, and the guest can change its moments. ", "r²SCAN": 0.08, "PBEsol": -0.17, "RPBE": -0.24}, {"member": "P", "note": "In r²SCAN, PBEsol and RPBE, on the faces, the cell without the guest is magnetic, and the guest can change its moments. ", "r²SCAN": -0.79, "PBEsol": -0.89, "RPBE": -1.11}, {"member": "S", "note": "In r²SCAN, PBEsol and RPBE, on the faces, the cell without the guest is magnetic, and the guest can change its moments. ", "r²SCAN": -1.67, "PBEsol": -2.06, "RPBE": -2.02}, {"member": "Cl", "note": "In r²SCAN, PBEsol and RPBE, on the faces, the cell without the guest is magnetic, and the guest can change its moments. ", "r²SCAN": -3.98, "PBEsol": -3.87, "RPBE": -4.13}, {"member": "Ti", "note": "In r²SCAN, PBEsol and RPBE, on the faces, the cell without the guest is magnetic, and the guest can change its moments. ", "r²SCAN": 0.75, "PBEsol": 0.65, "RPBE": 0.59}, {"member": "Cr", "r²SCAN": -0.2}, {"member": "Mn", "r²SCAN": -0.06}, {"member": "Co", "r²SCAN": 0.17, "RPBE": -0.03}, {"member": "Ni", "note": "In r²SCAN, PBEsol and RPBE, on the faces, the cell without the guest is magnetic, and the guest can change its moments. ", "r²SCAN": 0.11, "PBEsol": 0.07, "RPBE": -0.03}, {"member": "Cu", "note": "In r²SCAN, PBEsol and RPBE, on the faces, the cell without the guest is magnetic, and the guest can change its moments. ", "PBEsol": -0.45, "RPBE": -0.56}, {"member": "Zn", "note": "In r²SCAN, PBEsol and RPBE, on the faces, the cell without the guest is magnetic, and the guest can change its moments. ", "r²SCAN": -1.01, "PBEsol": -1.52, "RPBE": -1.54}, {"member": "Ge", "note": "In r²SCAN, PBEsol and RPBE, on the faces, the cell without the guest is magnetic, and the guest can change its moments. ", "r²SCAN": -0.78, "PBEsol": -1.04, "RPBE": -1.15}, {"member": "Zr", "note": "In r²SCAN, PBEsol and RPBE, on the faces, the cell without the guest is magnetic, and the guest can change its moments. ", "r²SCAN": 0.87, "PBEsol": 0.62, "RPBE": 0.62}, {"member": "Ru", "note": "In r²SCAN, PBEsol and RPBE, on the faces, the cell without the guest is magnetic, and the guest can change its moments. ", "r²SCAN": 0.29, "RPBE": 0.04}, {"member": "Ag", "note": "In r²SCAN, PBEsol and RPBE, on the faces, the cell without the guest is magnetic, and the guest can change its moments. ", "r²SCAN": -0.96, "PBEsol": -1.18, "RPBE": -1.38}, {"member": "In", "note": "In r²SCAN, PBEsol and RPBE, on the faces, the cell without the guest is magnetic, and the guest can change its moments. ", "r²SCAN": -2.1, "PBEsol": -2.45, "RPBE": -2.49}, {"member": "Sn", "note": "In r²SCAN, PBEsol and RPBE, on the faces, the cell without the guest is magnetic, and the guest can change its moments. ", "r²SCAN": -1.86, "PBEsol": -2.15, "RPBE": -2.23}, {"member": "Ta", "note": "In r²SCAN, PBEsol and RPBE, on the faces, the cell without the guest is magnetic, and the guest can change its moments. ", "r²SCAN": 2.02, "PBEsol": 1.94, "RPBE": 1.79}, {"member": "W", "note": "In r²SCAN, PBEsol and RPBE, on the faces, the cell without the guest is magnetic, and the guest can change its moments. ", "r²SCAN": 2.3, "PBEsol": 2.45, "RPBE": 2.1}, {"member": "Re", "note": "In r²SCAN, PBEsol and RPBE, on the faces, the cell without the guest is magnetic, and the guest can change its moments. ", "r²SCAN": 2.04, "PBEsol": 1.95, "RPBE": 1.72}]}]}